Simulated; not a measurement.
{"formula": "BiCoSe", "space_group": "P2_13", "property": "point defect", "of": {"defect": "F on Se's site"}, "method": {"name": "r²SCAN supercell at one k-point, searched from several starting structures in PBEsol, corrected for its size, and set against HSE06's band edges", "program": "VASP 6.6.1, with our DFT code for the band edges and the permittivity, and pydefect 0.10.1 for the correction"}, "notes": ["Charges from +1 to −1 were calculated, in a supercell of 48 atoms whose images lie 10.6 Å apart. There, at one mean-value k-point, away from Γ, VASP relaxed eleven defect structures with PBEsol, and then, with r²SCAN, the best at each charge that the defect held. A relaxation stops, often at its first step in the second functional, once it is predicted to gain under 4 meV more in the first or 8 meV in the second, and that gain is counted. One that runs out of steps may have up to 50 meV left. The size correction (after Kumagai and Oba) uses a static permittivity of 35, from our DFT code's perturbation theory with r²SCAN. That functional gives this crystal a direct gap of only 0.54 eV, so the permittivity is a rough one, from a coarse k-mesh that avoids the points of high symmetry.", "Only the nearest neighbours are listed, so longer bonds may be left out. HSE06 may make the gap of a non-magnetic compound of Co far too wide, as it does pyrite's by over 1 eV, so levels may lie nearer one edge or both than is given. The edges' error also passes into the formation energies of charged states, and of those with a shallow or localised carrier.", "The remaining notes are on the crystal's structure and ground state.", "Without spin–orbit coupling, the gap in r²SCAN of a compound of Pb, Bi or Po can be far wider than the real one, as it is in PbTe and Bi₂Te₃.", "With spin–orbit coupling a gap in r²SCAN is usually too narrow, so it needn't be nearer the real one than the gap without.", "r²SCAN puts the magnetic metals Cr, Fe and Co too low in energy beside many of their compounds, so this crystal's energy above the hull may be too high."], "caution": "Some of these results are doubtful; see the notes after them.", "structure": {"cell": {"a": 6.133}, "sites": [["Bi", "4a", 0.3658, 0.3658, 0.3658], ["Co", "4a", 0.0172, 0.0172, 0.0172], ["Se", "4a", 0.6257, 0.6257, 0.6257]], "relaxed_in": "r²SCAN", "starting_structure": "a calculated one from the Alexandria database"}, "values": {"host_band_gap_eV": 0.82, "stable_charges": [1, 0], "transition_levels": [{"charges": "+1/0", "above_valence_band_eV": 0.79, "below_conduction_band_eV": 0.04, "kind": "shallow donor"}], "formation_energy_with_fermi_level_at_valence_band_top_eV": {"+1": 1.4, "0": 2.19}, "formation_energy_with_fermi_level_in_mid_gap_eV": 1.81, "growth_for_these_energies": {"favours_the_defect": "most", "chemical_potentials_from_elements_at_0_K_eV": {"F": -3.48, "Se": -0.72}, "in_equilibrium_with": ["the phases into which the crystal would decompose, in its place", "elemental Bi", "solid Bi₂Se₃ from the Materials Project", "solid BiF₃ from the Materials Project"]}}, "ground_state": {"method": "r²SCAN", "program": "our DFT code", "energy_above_hull_meV_per_atom": 115, "magnetic_order": "none"}, "notes_on_the_results": {"notes": ["Aligned by the mean electrostatic potential, HSE06's valence-band top lies 0.29 eV below r²SCAN's, and its conduction-band bottom 0.16 eV above r²SCAN's, whose gap is 0.37 eV with the supercell's settings. These values leave out spin–orbit coupling, which narrows the ground state's gap by 0.11 eV. Unless it is said below, a deep level stays put while those edges move, so its depth changes by that edge's shift.", "The level (+1/0) is shallow: no deeper state of its electron was found by a search that began in PBEsol, and a hydrogen-like model with a calculated band mass of 3.2 free-electron masses binds it by roughly 0.036 eV.", "At a charge of +1, it has 2 Co at 2.34 to 2.57 Å and 1 Bi at 2.37 Å, where Se had 3 Co at 2.45 Å and 1 Bi at 2.76 Å (of which 1 Co is now 2.98 Å away), and lies 0.5 Å off the site.", "These energies put the crystal 115 meV per atom above its competing phases of other formulas, so it is taken as level with them, which narrows the chemical potentials' range or fixes them.", "This method can miss carriers that trap themselves on low-spin Co in its oxides, so it may miss one on Co here, and a shallow level may in truth be deep. At a charge of −1 the extra electrons spread widely from each of the search's usual starting structures that settled in PBEsol, whose conduction band lies too low. So four distorted starting structures were relaxed again at a k-point where that band lies 0.12 eV higher. None gave a settled structure with those electrons localised in the gap. A DX centre isn't ruled out.", "F₂ is taken as no richer than at 1000 K and 1 bar, and all else is at 0 K. No growth is in equilibrium with so unstable a crystal. Its own atoms' chemical potentials are on average 0.12 eV higher than those that are used, and one element's may be many times that, which would shift the formation energies, but not the levels.", "The remaining notes are on the crystal's structure and ground state.", "Learned potentials relaxed some other structures of this formula and put them higher, and DFT didn't calculate them, so one may still be lower."], "on_the_method": {"known_error": "Twenty donors' levels were 0.15 eV from measured ones on average, but the seven deeper than 0.1 eV were 0.4 off and the worst 1.4; formation energies were 0.5 eV off for Schottky and Frenkel pairs, nearly all in halides, and a like calculation of neutral oxygen vacancies was 0.8 eV off."}}, "run_times": {"this_property": ["Our DFT code, HSE06 single point with band energies (12 atoms, 54 k-points, bands at 3 k-points): 2.3 min on 16 vCPUs (Intel Xeon).", "Our DFT code, HSE06 single point (12 atoms, 54 k-points): 58 s on 16 vCPUs (Intel Xeon).", "Our DFT code, r²SCAN single point with band energies (12 atoms, 5×5×5 k-mesh, bands at 4 k-points): 24 s on 4 vCPUs (Intel Xeon).", "Our DFT code, r²SCAN DFPT permittivity and Born charges with their ground state (12 atoms, 32 k-points): 28 min on 4 vCPUs (Intel Xeon).", "Our DFT code, r²SCAN DFPT Γ-point phonons with their ground state (12 atoms, 32 k-points): 23 min on 16 vCPUs (Intel Xeon).", "pydefect, finite-size charge corrections, 9 runs: 2 to 3 s each on 4 vCPUs (AMD EPYC), summing to 24 s.", "Its runs, timed or not, include those on the perfect crystal, and any on an element, but not those behind its hull of competing phases."]}}